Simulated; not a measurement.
{"formula": "RbLiSb2Se4", "space_group": "Cmcm", "property": "relaxed structure and formation energy", "method": {"name": "r²SCAN+rVV10", "program": "dft"}, "notes": ["A learned potential took the relaxation's first steps, and DFT finished it. No distortion of lower symmetry was looked for, except any that an order of spins or orbitals brings, so the crystal may be unstable against one.", "The values with spin–orbit coupling rest on a further run, with no atom moved. All the others leave it out.", "The hull is built from a list of measured and predicted phases of these elements, in the same method. Most of those were relaxed by a learned potential and then loosely by DFT, which in a few left the potential's cell as it was.", "A label such as Se1 counts that element's sites, in the structure's order.", "Our list of phases has no other structure of this formula, so none was compared.", "Its two gaps alone don't show whether spin–orbit coupling has inverted the bands.", "With spin–orbit coupling a gap in r²SCAN+rVV10 is usually too narrow, unless the bands are inverted, so it needn't be nearer the real one than the gap without."], "caution": "Some of these results are doubtful; see the notes after them.", "structure": {"cell": {"a": 4.169, "b": 14.048, "c": 14.706}, "sites": [["Rb", "4c", 0, 0.1073, 0.25], ["Li", "4c", 0, 0.8348, 0.25], ["Sb", "8f", 0, 0.3664, 0.0628], ["Se", "4a", 0, 0, 0], ["Se", "4c", 0, 0.4236, 0.25], ["Se", "8f", 0, 0.264, 0.6065]], "relaxed_in": "r²SCAN+rVV10", "before_relaxation": {"source": "a calculated one from the Alexandria database", "space_group": "Cmcm", "cell": {"a": 4.219, "b": 14.326, "c": 14.877}, "sites": [["Rb", "4c", 0, 0.1066, 0.25], ["Li", "4c", 0, 0.8352, 0.25], ["Sb", "8f", 0, 0.367, 0.0624], ["Se", "4a", 0, 0, 0], ["Se", "4c", 0, 0.4233, 0.25], ["Se", "8f", 0, 0.2616, 0.6054]]}}, "values": {"formation_energy_eV_per_atom": -0.732, "energy_above_hull_meV_per_atom": 38, "cohesive_energy_eV_per_atom": 3.09, "band_gap_eV": 0.36, "gap_is_direct": true, "least_direct_gap_eV": 0.36, "density_g_per_cm3": 5.03, "volume_Å3_per_atom": 26.91, "magnetic_order": "none", "formation_energy_with_spin_orbit_eV_per_atom": -0.725, "band_gap_with_spin_orbit_eV": 0.19, "least_direct_gap_with_spin_orbit_eV": 0.19, "dimensions_of_bonding": 3, "is_polar": false, "nearest_neighbours_Å": {"Li–Se": 2.43, "Sb–Se": 2.85, "Rb–Se": 3.32}, "neighbours": {"Rb": "8 Se (2 at 3.32, 4 at 3.47 and 2 at 3.97 Å) and 3 Li (2 at 3.82 and 1 at 3.83 Å) [1 more Se at 4.44 Å]", "Li": "4 Se (2 at 2.43 and 2 at 2.53 Å) [LiSe₄ tetrahedron, angles 106 to 118°]", "Sb": "6 Se (2 at 2.85, 2 at 2.87 and 2 at 2.95 Å) [SbSe₆ octahedron, angles 83 to 97°]", "Se1": "4 Sb at 2.95 Å and 2 Rb at 3.97 Å", "Se2": "2 Li at 2.43 Å (118° apart), 2 Sb at 2.87 Å and 2 Rb at 3.32 Å", "Se3": "1 Li at 2.53 Å, 3 Sb (2 at 2.85 and 1 at 2.87 Å) and 2 Rb at 3.47 Å"}, "shortest_distances_of_other_pairs_Å": {"Li–Sb": 3.48}, "lowest_mixture_of_other_formulas": [{"formula": "RbSb3Se5", "space_group": "P2_1/c", "share_of_atoms": 0.562, "formation_energy_eV_per_atom": -0.531, "structure_is_from": "the Materials Project"}, {"formula": "RbSbSe2", "space_group": "P-1", "share_of_atoms": 0.25, "formation_energy_eV_per_atom": -0.819, "structure_is_from": "the Materials Project"}, {"formula": "Li2Se", "space_group": "Fm-3m", "share_of_atoms": 0.188, "formation_energy_eV_per_atom": -1.42, "structure_is_from": "the Materials Project"}], "energy_above_that_mixture_meV_per_atom": 38}, "notes_on_the_results": {"notes": ["With a gap as narrow as this crystal's, r²SCAN+rVV10 can put the wrong valley lowest, as it does in Ge.", "Through its 4 Se, Li shares edges with 4 Sb, and corners with 2 Li (Li–Se–Li 118°) and 2 Sb. Through its 6 Se, Sb shares edges with 2 Li and 5 Sb, and corners with 1 Li and 3 Sb (Sb–Se–Sb 147 to 180°). That count leaves out Rb.", "The formation energy is relative to bcc Rb, bcc Li, rhombohedral Sb and trigonal Se.", "No moments survive from a start with parallel spins.", "The band gap is direct, at the zone-boundary point k = (0, 1, 0). Here k is in the reciprocal axes of the conventional cell.", "In r²SCAN+rVV10, a gap as narrow as this crystal's is often half the real one, or less."], "on_the_method": {"known_error": "On compounds with a large volume per atom in our tests, it missed measured formation enthalpies by 0.06 eV per atom and volumes by 1.7% on average. Its competing phases and elements may have used any of our builds. Put on one zero, their energies agreed within 0.13 meV per atom in nine of ten, but about one magnetic run in fifty ended in another state."}}, "run_times": {"relaxation_and_ground_state": ["The learned potential PET-MAD, first guess at the structure, which DFT may not use (16 atoms): 10 s on 4 vCPUs (Intel Xeon).", "r²SCAN+rVV10 single point, 4 runs (16 atoms): from 8 s (40 k-points) to 17 s (40 k-points, spin-polarised, light settings) on 4 vCPUs (AMD EPYC), summing to 47 s.", "r²SCAN+rVV10 single point (16 atoms, 96 k-points): 6 s on 16 vCPUs (AMD EPYC).", "r²SCAN+rVV10 relaxation (16 atoms, 48 k-points, 5 steps): 11 s on 16 vCPUs (AMD EPYC).", "r²SCAN+rVV10 single point with band energies, 2 runs (16 atoms, 80 k-points): 11 s (bands at 84 k-points) and 13 s (bands at 4 k-points) on 16 vCPUs.", "r²SCAN+rVV10+SOC single point with band energies, 2 runs (16 atoms, 40 k-points): 13 s (bands at 11 k-points) and 29 s (with a search for the band edges over many further k-points) on 16 vCPUs.", "Together these used 26 vCPU-minutes."]}}